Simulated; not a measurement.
{"formula": "LaOs2B2", "space_group": "Fddd", "property": "relaxed structure and formation energy", "method": {"name": "r²SCAN", "program": "our DFT code", "known_error": "On alloys and other crystals with few anions or none in our tests, it missed measured formation enthalpies by 0.05 eV per atom and volumes by 1.5% on average. Its competing phases and elements may have used one too. Put on one zero, their energies agreed within 0.13 meV per atom in nine of ten, but about one magnetic run in fifty ended in another state."}, "notes": ["A learned potential took the relaxation's first steps, and DFT finished it. No distortion of lower symmetry was looked for, except any that an order of spins or orbitals brings, so the crystal may be unstable against one.", "The values with spin–orbit coupling rest on a further run, with no atom moved. All the others leave it out. In our tests on six compounds, our DFT code and VASP differed by 0.01 eV per atom on average in the coupling's effect on the formation energy.", "The hull is built from a list of measured and predicted phases of these elements, in the same method. Most of those were relaxed by a learned potential and then loosely by DFT, which in a few left the potential's cell as it was.", "In our tests the cohesive energies of 22 transition metals missed by 0.4 eV per atom on average, and a compound carries its elements' errors in proportion.", "The states at the Fermi level are averaged over about 0.1 eV.", "The formation energy is relative to double hcp La, hcp Os and α-rhombohedral B.", "Our list of phases has no other structure of this formula, so none was compared."], "structure": {"origin_choice": 2, "cell": {"a": 6.581, "b": 9.183, "c": 10.181}, "sites": [["La", "8a", 0.125, 0.125, 0.125], ["Os", "16g", 0.125, 0.125, 0.4883], ["B", "16f", 0.125, 0.4442, 0.125]], "relaxed_in": "r²SCAN", "before_relaxation": {"source": "a calculated one from the Materials Project", "space_group": "Fddd", "origin_choice": 2, "cell": {"a": 6.584, "b": 9.187, "c": 10.194}, "sites": [["La", "8a", 0.125, 0.125, 0.125], ["Os", "16g", 0.125, 0.125, 0.4882], ["B", "16f", 0.125, 0.4441, 0.125]]}}, "values": {"formation_energy_eV_per_atom": -0.518, "energy_above_hull_meV_per_atom": 0, "cohesive_energy_eV_per_atom": 7.03, "band_gap_eV": 0.0, "states_at_fermi_level_per_eV_per_atom": 0.31, "unenhanced_sommerfeld_coefficient_mJ_per_K2_per_mol_of_atoms": 0.74, "density_g_per_cm3": 11.68, "volume_Å3_per_atom": 15.38, "magnetic_order": "none", "formation_energy_with_spin_orbit_eV_per_atom": -0.507, "band_gap_with_spin_orbit_eV": 0.0, "states_at_fermi_level_with_spin_orbit_per_eV_per_atom": 0.32, "dimensions_of_bonding": 3, "is_polar": false, "nearest_neighbours_Å": {"Os–B": 2.11, "La–B": 2.93}, "neighbours": {"La": "6 B (2 at 2.93 and 4 at 3.10 Å), 10 Os (4 at 3.05, 4 at 3.57 and 2 at 3.70 Å) and 4 La at 3.80 Å [4 more B at 3.69 Å]", "Os": "4 B (2 at 2.11 and 2 at 2.17 Å), 3 Os (1 at 2.78 and 2 at 2.83 Å) and 4 La (2 at 3.05 and 2 at 3.57 Å)", "B": "4 Os (2 at 2.11 and 2 at 2.17 Å) and 3 La (1 at 2.93 and 2 at 3.10 Å)"}, "lowest_mixture_of_other_formulas": [{"formula": "La2Os3B5", "space_group": "C2", "share_of_atoms": 0.8, "formation_energy_eV_per_atom": -0.544, "structure_is_from": "OQMD"}, {"formula": "Os", "share_of_atoms": 0.12}, {"formula": "LaOs", "space_group": "P6_3/mmc", "share_of_atoms": 0.08, "formation_energy_eV_per_atom": -0.174, "structure_is_from": "OQMD"}], "energy_above_that_mixture_meV_per_atom": -68}, "notes_on_the_results": {"notes": ["The relaxed crystal is itself among the listed phases, one from the Materials Project, and the Materials Project or the COD lists a sample in its space group.", "No lower state came from starting with parallel spins."]}, "run_times": {"relaxation_and_ground_state": ["Our DFT code, r²SCAN single point, 5 runs (10 atoms): from 10 s (245 k-points, light settings) to 21 s (576 k-points) on 4 vCPUs (AMD EPYC), summing to 72 s.", "Our DFT code, r²SCAN relaxation (10 atoms, 256 k-points, 6 steps): 10 s on 16 vCPUs (AMD EPYC).", "Our DFT code, r²SCAN single point with band energies (10 atoms, 288 k-points, bands at 258 k-points): 18 s on 16 vCPUs (AMD EPYC).", "Our DFT code, r²SCAN single point with density of states (10 atoms, 5×5×5 k-mesh, 10×10×10 k-mesh for the density of states): 11 s on 16 vCPUs (AMD EPYC).", "Our DFT code, r²SCAN+SOC single point with density of states (10 atoms, 5×5×5 k-mesh, 10×10×10 k-mesh for the density of states): 20 s on 16 vCPUs (AMD EPYC).", "Together these used 21 vCPU-minutes."]}}